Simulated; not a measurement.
{"formula": "SmTl3", "space_group": "Pm-3m", "property": "plasma frequency and Fermi velocity", "method": {"name": "r²SCAN", "program": "Our DFT code and BoltzTraP2 26.3.1", "known_error": "In our tests on 28 metals, its plasma frequencies missed the measured ones by 13% in the median and were mostly too high, most of all in the magnets Fe and FeSn, at 1.7 and 2.6 times the measured."}, "notes": ["BoltzTraP2 interpolated the bands from 1120 irreducible k-points. The sums over the Fermi surface are at 300 K, without spin–orbit coupling. The plasma frequency is Drude's, unscreened. All electrons are taken to have one mean free path λ, which isn't calculated. Correlations that make electrons heavier are left out.", "The remaining notes are on the crystal's structure and ground state.", "Sm is calculated as trivalent, with its 4f electrons held in the core, so their moment and levels are left out. Its PAW file is pslibrary's, regenerated with an added f projector that was set by agreement with VASP.", "The ground state's values with spin–orbit coupling are our DFT code's without it, plus the changes that VASP finds in r²SCAN, since our DFT code can't add it with our PAW files that hold 4f electrons in the core."], "structure": {"cell": {"a": 4.762}, "sites": [["Sm", "1a", 0, 0, 0], ["Tl", "3c", 0, 0.5, 0.5]], "relaxed_in": "r²SCAN", "starting_structure": "a measured one from the Crystallography Open Database"}, "values": {"plasma_frequency_eV": 6.04, "rms_fermi_velocity_1e5_m_per_s": 9.03, "resistivity_times_mean_free_path_1e-16_ohm_m2": 13.1}, "ground_state": {"method": "r²SCAN", "program": "our DFT code", "energy_above_hull_meV_per_atom": 0, "magnetic_order_without_4f_moments": "none"}, "notes_on_the_results": {"notes": ["The remaining notes are on the crystal's structure and ground state.", "An estimate puts this formula's other structure higher. It rests on a stored DFT result in VASP's r²SCAN+rVV10, shifted by a fit to the scale of our DFT code's r²SCAN. Only the shift depends on a structure that a learned potential relaxed.", "Spin–orbit coupling takes the ground state's density of states at the Fermi level from 0.47 to 0.57 per eV per atom."]}, "run_times": {"this_property": ["Our DFT code, r²SCAN single point with band energies, 8 runs (4 atoms, 500 k-points): from 7 s (bands at 40 k-points) to 15 s (bands at 320 k-points) on 4 vCPUs (AMD EPYC), summing to 87 s.", "Our DFT code, r²SCAN single point with band energies (4 atoms, 500 k-points, bands at 1,120 k-points): 8 s on 16 vCPUs (AMD EPYC).", "BoltzTraP2, band interpolation and Boltzmann transport, 5 runs (4 atoms, 3 bands): from 11 s (40 irreducible k-points) to 25 s (1,120 irreducible k-points) on 4 vCPUs (AMD EPYC), summing to 69 s.", "Together these used 13 vCPU-minutes."]}}